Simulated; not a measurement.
{"formula": "LaY2P3", "space_group": "P-3m1", "property": "electric field gradients and quadrupole couplings", "method": {"name": "r²SCAN", "program": "dft", "known_error": "In our tests on 74 crystals, 83 quadrupole couplings of various elements lay typically 10% from the measured ones, and within 25% four times in five, though small ones can be far off."}, "notes": ["The gradients are for atoms at rest. Vzz is the tensor's principal value of largest size. A coupling is the size of eQVzz/h, for the isotope's tabulated quadrupole moment Q (Stone, IAEA, INDC(NDS)-0833, 2021). A site's number counts its element's sites in the structure's order."], "caution": "Some of these results are doubtful; see the notes after them.", "values": {"sites": {"La": {"Vzz_1e21_V_per_m2": -0.84, "asymmetry": 0.0, "Vzz_axis": "along c", "isotope": "139La", "quadrupole_coupling_size_MHz": 4.19, "highest_NQR_line_MHz": 0.898}, "Y": {"Vzz_1e21_V_per_m2": 0.1, "asymmetry": 0.0}, "P1": {"Vzz_1e21_V_per_m2": -0.11, "asymmetry": 0.0}, "P2": {"Vzz_1e21_V_per_m2": 0.04}}}, "structure": {"cell": {"a": 4.109, "c": 10.074}, "sites": [["La", "1a", 0, 0, 0], ["Y", "2d", "1/3", "2/3", 0.34], ["P", "1b", 0, 0, 0.5], ["P", "2d", "1/3", "2/3", 0.8207]], "relaxed_in": "r²SCAN", "starting_structure": "a calculated one from the Open Quantum Materials Database"}, "ground_state": {"method": "r²SCAN", "program": "dft", "energy_above_hull_meV_per_atom": 16, "magnetic_order": "none"}, "notes_on_the_results": {"notes": ["At Y, P1 and P2, a coarser mesh of k-points may change the gradient by up to a quarter, or by 0.04 × 10²¹ V/m² where it is small.", "At P2 the asymmetry comes out as 0.00. Only Vzz is given as a value, and it shows only that the gradient is near zero, since in a metal so small a one may be mostly the k-mesh's noise."]}, "run_times": {"this_property": ["r²SCAN single point with electric field gradients (6 atoms, 3,087 k-points): 8 s on 16 vCPUs (Intel Xeon).", "r²SCAN single point with electric field gradients (6 atoms, 1,701 k-points): 22 s on 4 vCPUs (Intel Xeon).", "Together these used 3.6 vCPU-minutes."]}}